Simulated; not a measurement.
{"formula": "V2O5", "space_group": "C2/m", "property": "electric field gradients and quadrupole couplings", "method": {"name": "r²SCAN+rVV10", "program": "dft", "known_error": "In our tests on 74 crystals, 83 quadrupole couplings of various elements lay typically 10% from the measured ones, and within 25% four times in five, though small ones can be far off."}, "notes": ["The gradients are for atoms at rest. Vzz is the tensor's principal value of largest size. A coupling is the size of eQVzz/h, for the isotope's tabulated quadrupole moment Q (Stone, IAEA, INDC(NDS)-0833, 2021). A site's number counts its element's sites in the structure's order.", "The remaining notes are on the crystal's structure and ground state.", "The gap in r²SCAN+rVV10 is typically 20 to 30% too narrow, by our tests."], "caution": "Some of these results are doubtful; see the notes after them.", "structure": {"cell": {"a": 11.509, "b": 3.539, "c": 4.241, "beta": 90.38}, "sites": [["V", "4i", 0.1483, 0, 0.1091], ["O", "2a", 0, 0, 0], ["O", "4i", 0.1467, 0, 0.4811], ["O", "4i", 0.3186, 0, 0.9988]], "relaxed_in": "r²SCAN+rVV10", "starting_structure": "a calculated one from the Materials Project"}, "values": {"sites": {"V": {"Vzz_1e21_V_per_m2": -1.13, "asymmetry": 0.98, "isotope": "51V", "quadrupole_coupling_size_MHz": 1.42, "highest_NQR_line_MHz": 0.274}, "O1": {"Vzz_1e21_V_per_m2": -6.91, "asymmetry": 0.12, "isotope": "17O", "quadrupole_coupling_size_MHz": 4.28, "highest_NQR_line_MHz": 1.28}, "O2": {"Vzz_1e21_V_per_m2": 1.04, "asymmetry": 0.8, "isotope": "17O", "quadrupole_coupling_size_MHz": 0.643, "highest_NQR_line_MHz": 0.176}, "O3": {"Vzz_1e21_V_per_m2": -5.39, "asymmetry": 0.7, "isotope": "17O", "quadrupole_coupling_size_MHz": 3.34, "highest_NQR_line_MHz": 0.928}}}, "measured": ["Measured on V2O5 (Pmmn): field gradient asymmetry 0.04 (for V, by nuclear magnetic resonance, on a single crystal).", "Measured on V2O5 (Pmmn): quadrupole coupling 0.805 MHz (for V, for ⁵¹V, by nuclear magnetic resonance, on a single crystal)."], "ground_state": {"method": "r²SCAN+rVV10", "program": "dft", "energy_above_hull_meV_per_atom": 15, "magnetic_order": "none"}, "notes_on_the_results": {"notes": ["By Löwdin's projections, V's d orbitals hold 3.20 electrons, and dxy + dx²−y² − (dxz + dyz)/2 − dz² is −0.18, with z along the axis of Vzz. These counts move charge from anions to cations, so they compare only between sites with like neighbours, and to about 0.03 electron. A positive imbalance makes Vzz more positive, but uneven p orbitals, which aren't counted, often outweigh it.", "Where the asymmetry is near 1, Vzz's sign and axis say little.", "The remaining notes are on the crystal's structure and ground state.", "The crystal's relaxation began in space group P-1 with 14 atoms in the primitive cell, and ended within 0.03 Å of the higher symmetry of space group C2/m.", "The crystal lies 15 meV per atom above another structure of this formula, one from our own calculations in space group P4/n."]}, "run_times": {"this_property": ["r²SCAN+rVV10 single point with electric field gradients (7 atoms, 480 k-points): 10 s on 4 vCPUs (AMD EPYC).", "r²SCAN+rVV10 single point (7 atoms, 480 k-points): 14 s on 4 vCPUs (AMD EPYC).", "Together these used 96 vCPU-seconds."]}}